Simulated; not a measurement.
{"formula": "HfCo2Sn2", "space_group": "Pmmn", "property": "orbital make-up of the electronic states", "method": {"name": "r²SCAN, with Löwdin's projections of the states", "program": "our DFT code", "known_error": "In our tests on 61 crystals, our DFT code and VASP agreed within 0.05 eV on a centre and 1 point on a share nine times in ten, but another choice of orbitals often changes a share by 10 to 60% of itself, and typically moves a centre by 0.1 eV, or by 0.3 for an early metal's d and 0.7 for a metal's p."}, "notes": ["Our DFT code projects the states on free atoms' orbitals, made orthogonal by Löwdin's method, and our own script averages over energy, so counts and shares are approximate.", "A shell's centre is the mean energy of the middle 80% of its filled states, over all its element's atoms, and its marks are the means around their 10% and 90% points. Its count includes its share of the bonds, so a formally empty shell has one too.", "Energies are from the Fermi level, and states are counted down to −12 eV, or −17 for Hf 5d, Sn 5s and Sn 5p. A shell may have gaps between its marks, so its centre is a mean and needn't be a level. Weight in a distant band can pull a mark far out, and the centre too.", "Densities of states are of both spins, and are converged to about 5%, except beside narrow peaks and in dips. Those at the Fermi level are averaged over about 0.1 eV, so beside a steep edge they take in its tail.", "The rest of the states lies in shells that aren't named, such as most elements' outer s, or in no orbital, as between the atoms. Most metals' empty p shells aren't projected on, so their neighbours' counts and shares take in part of that weight.", "These states are calculated without spin–orbit coupling, which would split Hf 5d and Sn 5p.", "The remaining notes are on the crystal's structure and ground state.", "r²SCAN puts the magnetic metals Cr, Fe and Co too low in energy beside many of their compounds, so one that has been made can seem unstable, most of all where that element is among its competing phases. r²SCAN puts grey tin, the reference for Sn, about 0.1 eV per atom too far below white tin, the metal (against the real difference in Mehl et al., arXiv:2010.07168). So a metal's formation energy can be about 0.1 eV too high for each Sn atom, as our fit to measured intermetallics also finds, with a wide scatter. That changes its energy above the hull only where elemental Sn is a competing phase.", "r²SCAN can give a metal moments that are too large, or that the real one lacks, and can choose the wrong order."], "caution": "The crystal's structure or ground state is in some doubt; see the notes after the results.", "structure": {"origin_choice": 2, "cell": {"a": 4.309, "b": 4.365, "c": 9.263}, "sites": [["Hf", "2a", 0.25, 0.25, 0.1699], ["Co", "2b", 0.25, 0.75, 0.3284], ["Co", "2b", 0.25, 0.75, 0.9991], ["Sn", "2a", 0.25, 0.25, 0.4945], ["Sn", "2a", 0.25, 0.25, 0.8298]], "relaxed_in": "r²SCAN", "starting_structure": "a calculated one from the Alexandria database"}, "values": {"filled_shells": {"Hf 5d": {"electrons_per_atom": 3.1, "centre_eV": -2.68, "lower_mark_eV": -6.4, "upper_mark_eV": -0.8}, "Co 3d": {"electrons_per_atom": 8.0, "centre_eV": -1.86, "lower_mark_eV": -3.5, "upper_mark_eV": -0.8}, "Sn 5s": {"electrons_per_atom": 1.3, "centre_eV": -8.13, "lower_mark_eV": -10.3, "upper_mark_eV": -3.8}, "Sn 5p": {"electrons_per_atom": 2.8, "centre_eV": -3.61, "lower_mark_eV": -7.1, "upper_mark_eV": -1.1}}, "states_at_the_fermi_level_per_eV_per_atom": 0.27, "mean_states_per_eV_per_atom_in_ranges_from_the_fermi_level": {"−1.5 to 0 eV": 1.11, "−0.3 to 0 eV": 0.33, "0 to 0.3 eV": 0.32, "0 to 1.5 eV": 0.47}, "shares_at_the_fermi_level_percent": {"Co 3d": 47, "Sn 5p": 23, "Hf 5d": 20, "Sn 5s": 3, "the rest": 8}, "states_at_the_fermi_level_per_eV_per_atom_of_its_element": {"Hf 5d": 0.27, "Co 3d": 0.32, "Sn 5s": 0.018, "Sn 5p": 0.16}}, "ground_state": {"method": "r²SCAN", "program": "our DFT code", "energy_above_hull_meV_per_atom": 92, "magnetic_order": "ferromagnetic", "kind_of_order_is_decided_in_this_method": false}, "notes_on_the_results": {"notes": ["Within 1.5 eV of the Fermi level the density of states, per eV and atom and averaged over about 0.1 eV, is highest (2.44) at −1.35 eV. It stays above half of that from −2.18 to −1.07 eV, which reaches beyond those 1.5 eV. Within 1.5 eV of the Fermi level it is lowest (0.22) at +0.70 eV.", "The remaining notes are on the crystal's structure and ground state.", "The magnetic order is undecided, since the lowest states are too close to rank with confidence."]}, "run_times": {"this_property": ["Our DFT code, r²SCAN single point with density of states (10 atoms, 256 k-points, 1,575-point k-mesh for the density of states, spin-polarised): 85 s on 16 vCPUs (AMD EPYC)."]}}